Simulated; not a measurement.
{"formula": "Ba2Pt6GaB", "space_group": "R-3m", "property": "optical response and colour of a metal", "method": {"name": "r²SCAN", "program": "dft", "known_error": "In our tests on 21 metals, its reflectance near 633 nm missed the measured one by 4 percentage points in the median, but by 19 to 28 in copper, TiN and AuAl₂, and in an earlier test by 38 in VN."}, "notes": ["The spectrum is that of independent particles, without local fields or spin–orbit coupling. The free electrons' damping isn't calculated, but taken as 0.1 eV. The transitions between bands are smeared by 0.1 eV, and their lifetimes, which would smooth peaks and dips, are left out.", "A reflectance is a flat surface's at normal incidence, and the colour is that of its mirror reflection in daylight. They and ε are means over polarisations. The film is free-standing and has that mean ε, and the sunlight is AM1.5G. The sphere is far smaller than the wavelength, and a value for a range is a mean over photon energy.", "The lowest plasmon is taken as the first energy at which ε₁ rises through zero with an ε₂ under 2, or under 5 if that zero is sharp. The strongest peak of energy loss can lie far higher. Over 8 eV ε₁ often grazes zero, so the plasmon can be many eV wide, and another zero could have counted. Its energy hasn't been tested against measurement."], "structure": {"cell": {"a": 5.983, "c": 18.816}, "sites": [["Ba", "6c", 0, 0, 0.2861], ["Pt", "18h", 0.1525, 0.8475, 0.1101], ["Ga", "3a", 0, 0, 0], ["B", "3b", 0, 0, 0.5]], "relaxed_in": "r²SCAN", "starting_structure": "a calculated one from the Alexandria database"}, "values": {"unscreened_plasma_energy_of_free_electrons_eV": 3.34, "least_unscreened_plasma_energy_over_polarisations_eV": 1.96, "polarisation_of_plasmon_and_onset": "across c", "lowest_plasmon_eV": 12.31, "interband_onset_eV": null, "reflectance_percent": {"450 nm": 50, "550 nm": 52, "633 nm": 54, "650 nm": 55}, "permittivity_at_633_nm": {"ε1": 0.77, "ε2": 19}, "interband_ε2": {"0.5 eV": 26, "0.75 eV": 26, "1 eV": 23, "1.25 eV": 26, "1.5 eV": 28, "2 eV": 18, "3 eV": 12, "5 eV": 5.8}, "colour_CIELAB": {"L*": 77, "a*": 1, "b*": 2, "C*": 3}, "sunlight_absorbed_by_an_opaque_piece_percent": 45, "daylight_through_a_10_nm_film_percent": 26, "width_of_hyperbolic_range_eV": 0.0, "absorption_of_a_small_sphere_in_water_um2_per_um3": {"400 to 700 nm": 17, "700 to 1350 nm": 4.1}, "mean_interband_ε2_from_800_to_2500_nm": 25}, "ground_state": {"method": "r²SCAN", "program": "dft", "energy_above_hull_meV_per_atom": 38, "magnetic_order": "none"}, "notes_on_the_results": {"notes": ["The free electrons' plasma energy is 3.34 eV (3.9 across c and 2.0 along c). The plasmon is given for light polarised across c, where the crystal conducts best. That polarisation's ε₁ first rises through zero at 0.88 eV, but with an ε₂ of 32 that is too damped to count as a plasmon. The lowest zero that is sharp, or has little loss, is the plasmon at 12.31 eV.", "Up to 8 eV, the mean ε₂ of the transitions between bands has a local peak of 28 at 1.4 eV. For light polarised across c, the ε₂ of the transitions between bands is already over 1 at 0.3 eV, the lowest energy that is looked at, so no onset is given. A clear window, in which it stays under 1 just above the plasmon, is looked for only where the plasmon lies under 5 eV.", "At 633 nm, by axis, ε is −4.2 + 17i across c and 11 + 21i along c. Depending on the polarisation, it reflects 57% across c and 50% along c, a contrast of 7 points.", "The absorption of a small sphere of it in water has no strong, clear peak between 0.5 and 5 eV, but rises to 67 μm² per μm³ by 5 eV. The sphere's plasmon needs ε₁ near −3.5 and a small ε₂.", "From 1.43 eV to 2.74 eV, ε₁ is negative for one polarisation and positive for another, and that is the widest of several such stretches. But to count as hyperbolic it has to be larger in size than ε₂ in both, and no such range is 0.05 eV wide. Within that stretch it comes nearest at 1.72 eV, where ε is −7.7 + 22i across c and 16 + 24i along c."]}, "run_times": {"this_property": ["r²SCAN single point with independent-particle optics (10 atoms, 432 k-points, 170 bands, k·p interpolation between the k-points): 2.2 min on 4 vCPUs (AMD EPYC)."]}}